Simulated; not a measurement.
{"formula": "Yb2Pd3Ga9", "space_group": "C2/c", "property": "plasma frequency and Fermi velocity", "method": {"name": "r²SCAN", "program": "The DFT code and BoltzTraP2 26.3.1", "known_error": "In our tests on 28 metals, its plasma frequencies missed the measured ones by 13% in the median and were mostly too high, most of all in the magnets Fe and FeSn, at 1.7 and 2.6 times the measured."}, "notes": ["BoltzTraP2 interpolated the bands from 2414 irreducible k-points. The sums over the Fermi surface are at 300 K, without spin–orbit coupling. The plasma frequency is Drude's, unscreened. All electrons are taken to have one mean free path λ, which isn't calculated. Correlations that make electrons heavier are left out.", "The remaining notes are on the crystal's structure and ground state.", "r²SCAN binds trivalent Yb too weakly, by about 0.6 eV for each Yb atom beyond its usual error, and divalent YbCl₂ by 0.4, in our tests against measurement. It also puts Yb's filled 4f levels too high, which narrows the gap of a compound of divalent Yb or closes it."], "caution": "The crystal's structure or ground state is in some doubt; see the notes after the results.", "structure": {"cell": {"a": 13.136, "b": 7.565, "c": 10.467, "beta": 114.79}, "sites": [["Yb", "8f", 0.1673, 0.0836, 0.2506], ["Pd", "4c", 0.25, 0.25, 0], ["Pd", "8f", 0.0839, 0.2475, 0.5], ["Ga", "4e", 0, 0.3762, 0.25], ["Ga", "8f", 0.0571, 0.0819, 0.9206], ["Ga", "8f", 0.1032, 0.3142, 0.7491], ["Ga", "8f", 0.1092, 0.4153, 0.0746], ["Ga", "8f", 0.224, 0.4158, 0.4195]], "relaxed_in": "r²SCAN", "starting_structure": "a measured one from the Crystallography Open Database"}, "values": {"plasma_frequency_eV": 2.84, "rms_fermi_velocity_1e5_m_per_s": 5.29, "resistivity_times_mean_free_path_1e-16_ohm_m2": 33.6, "lowest_plasma_frequency_eV": 2.59, "highest_plasma_frequency_eV": 2.96, "resistivity_times_mean_free_path_along_best_axis_1e-16_ohm_m2": 30.6, "resistivity_times_mean_free_path_along_worst_axis_1e-16_ohm_m2": 40.2}, "ground_state": {"method": "r²SCAN", "program": "dft", "energy_above_hull_meV_per_atom": 0, "magnetic_order": "none"}, "notes_on_the_results": {"notes": ["The plasma frequency is 2.96 eV along a, 2.95 along b and 2.59 normal to the ab plane, with a root mean square of 2.84. On their own k-mesh, these sums have 0.19 states per eV and atom at the Fermi level.", "The resistivity times λ is 30.6 × 10⁻¹⁶ Ω m² at 2° from a, 31.5 along b and 40.2 at 2° from the normal to the ab plane, with a harmonic mean of 33.6.", "The remaining notes are on the crystal's structure and ground state.", "Spin–orbit coupling takes the ground state's density of states at the Fermi level from 0.19 to 0.74 per eV per atom. So large a change may come from a sharp peak, and is then unreliable."]}, "run_times": {"this_property": ["r²SCAN single point with band energies, 14 runs (28 atoms, 108 k-points): from 35 s (bands at 46 k-points) to 3.0 min (bands at 483 k-points) on 16 vCPUs, summing to 25 min.", "BoltzTraP2, band interpolation and Boltzmann transport, 5 runs (28 atoms, 34 bands): from 6 s (46 irreducible k-points) to 37 s (2,414 irreducible k-points) on 4 vCPUs (Intel Xeon), summing to 81 s.", "Together these used 6.8 vCPU-hours."]}}